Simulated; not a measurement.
{"formula": "Ag3AuSe2", "space_group": "I4_132", "property": "doping limits", "method": {"name": "r²SCAN supercells of the charged native defects, at one k-point, corrected for their size, and set against HSE06's band edges", "program": "VASP 6.6.1, with our DFT code for the band edges and the permittivity, and pydefect 0.10.1 for the correction", "known_error": "Where two crystals' limits differed by 0.75 eV or more, the one with the lower value had reached the higher measured carrier density in 26 of 26 p-type pairs, mostly against three oxides, and 36 of 47 n-type ones, and in wide gaps the limits can be too hopeful by 0.7 eV or more."}, "notes": ["A limit is the Fermi level at which the first of these native defects costs nothing, and says nothing of whether a dopant dissolves or is shallow.", "The remaining notes are on the crystal's structure and ground state.", "r²SCAN puts Cu's and Ag's filled d levels too high, so such a compound's gap is typically 0.6 to 1.1 eV too narrow, and can close."], "caution": "The crystal's structure or ground state is in some doubt; see the notes after the results.", "structure": {"cell": {"a": 10.036}, "sites": [["Ag", "24f", 0.3708, 0, 0.25], ["Au", "8a", 0.125, 0.125, 0.125], ["Se", "16e", 0.2675, 0.2675, 0.2675]], "relaxed_in": "r²SCAN", "starting_structure": "a measured one from the Crystallography Open Database"}, "values": {"host_band_gap_eV": 0.89, "p_type_limit_above_valence_band_eV": -0.05, "n_type_limit_below_conduction_band_eV": 0.12, "growth_for_these_limits": "the best for each doping", "are_only_lower_bounds": true}, "ground_state": {"method": "r²SCAN", "program": "our DFT code", "energy_above_hull_meV_per_atom": 0, "magnetic_order": "none"}, "notes_on_the_results": {"notes": ["The limits are from vacancies of Ag, Au and Se; interstitial Ag, Au and Se; the antisites Se on Ag, Se on Au, Ag on Se, Au on Se and Au on Ag. Net charges are in brackets, with any spin. With its electrons paired, each is taken at its usual charges, or, if it has none, at growing charges of both signs, up to one that is too great for it, and beyond 4 only as far as its ions' full charges lead. Unpaired electrons are tried where one of those states has a level for them. A listed state needn't be the defect's stable one anywhere in the gap, and at a high charge may include carriers that the host traps beside it. The supercell has 48 atoms, and its images lie 10.0 Å apart. There, at one mean-value k-point, away from Γ, VASP relaxed 52 defect structures with PBEsol, and then, with r²SCAN, each defect's best at each charge that it held. A relaxation stops, often at its first step in the second functional, once it is predicted to gain under 4 meV more in the first or 8 meV in the second, and that gain is counted. One that runs out of steps may have up to 50 meV left. The size correction (after Kumagai and Oba) uses a static permittivity of 21, from our DFT code's perturbation theory with r²SCAN. That functional gives this crystal a direct gap of only 0.43 eV, so the permittivity is a rough one, from a coarse k-mesh that avoids the points of high symmetry.", "Aligned by the mean electrostatic potential, HSE06's valence-band top lies 0.37 eV below r²SCAN's, and its conduction-band bottom 0.12 eV above r²SCAN's, whose gap is 0.40 eV with the supercell's settings. These values leave out spin–orbit coupling, which widens the ground state's gap by 0.02 eV. The chemical potentials are bounded by the crystal's competing phases, calculated in our DFT code with r²SCAN at 0 K. Any lower form of its own formula is ignored.", "p-type limit: −0.05 eV, counted from the valence-band top into the gap, and so inside the band. Only with the Fermi level there would interstitial Ag (+) cost nothing. By HSE06's edges that is too near the edge to tell whether p-type doping is hindered. This is in the growth that favours p-type doping most, with chemical potentials, counted from the elements at 0 K, of −0.17 eV for Ag, −0.27 eV for Au and −0.05 eV for Se, in equilibrium with solid Ag₂Se from the Materials Project and solid AgAuSe₂ from Alexandria. The limit depends on how stable solid AgAuSe₂ really is, for which only a predicted structure was used.", "In that growth, with the Fermi level at the valence-band top, the formation energies, in the order in which the donors would pin it, are 0.05 eV for interstitial Ag (+), 0.49 eV for interstitial Au (+), 1.05 eV for Se on Ag (2+, spin 1/2), 0.77 eV for Au on Se (+), 0.82 eV for Ag on Se (+), 0.84 eV for Se on Ag (+) and 1.58 eV for Se on Au (+). Where a defect costs more at a greater charge, by these energies it never takes that charge with the Fermi level in the gap. Interstitial Ag (+) has 4 Se at 2.72 to 2.75 Å and 6 Ag at 2.82 to 3.09 Å.", "n-type limit: 0.12 eV, counted from the conduction-band bottom into the gap. With the Fermi level there, the Ag vacancy (−) costs nothing. By HSE06's edges that is too near the edge to tell whether n-type doping is hindered. This is in the growth that favours n-type doping most, with chemical potentials, counted from the elements at 0 K, of −0.04 eV for Ag, −0.13 eV for Au and −0.33 eV for Se, in equilibrium with solid Ag₂Se from the Materials Project and solid Ag₃Au from the Materials Project.", "In that growth, with the Fermi level at the conduction-band bottom, the formation energies, in the order in which the acceptors would pin it, are −0.12 eV for the Ag vacancy (−), 0.38 eV for the Au vacancy (−), 2.22 eV for Au on Se (2−, spin 1/2), 1.14 eV for Se on Au (−), 2.33 eV for the Se vacancy (2−) and 1.43 eV for Au on Se (−). Where a defect costs more at a greater charge, by these energies it never takes that charge with the Fermi level in the gap. For a lower form of the Se vacancy (2−) and Au on Se (3−) there is only a rough estimate from PBEsol, by which each would pin the Fermi level later. Around the Ag vacancy (−), its 4 nearest Se (at first 2.76 to 2.88 Å away) move about 0.05 Å inwards, its 4 nearest Ag (at first 3.04 to 3.11 Å away) move about 0.05 Å inwards, and its 2 nearest Au (at first 3.04 Å away) move by under 0.05 Å on average.", "The Se vacancy (2+), the Se vacancy (+), interstitial Au (3+), interstitial Au (2+), Se on Ag (3+), Se on Au (3+), Se on Au (2+), Ag on Se (3+), Ag on Se (2+), Au on Se (3+), Au on Se (2+), Au on Ag (2+) and Au on Ag (+) are left out, since each doesn't hold that charge here, and takes electrons from the valence band or from distant atoms. Interstitial Se (2−), interstitial Se (−), Se on Au (3−), Se on Au (2−) and Ag on Se (−) are left out, since each doesn't hold that charge here, and gives electrons to the conduction band or to distant atoms. Whether a defect holds a charge was tested only in PBEsol or r²SCAN, so a state that is left out might be held with the Fermi level between r²SCAN's band edge and HSE06's. Both limits lie beyond r²SCAN's own band edges, so such a state could pin the Fermi level sooner. Ag on Au wasn't calculated, being neutral at the ions' usual charges. But such an added ion may take another charge, so a limit may be too hopeful. A hole or an electron in a wide orbital that is made of a band's own states is taken to move with that band's edge from r²SCAN to HSE06. The formation energies above include that change, which is 0.37 eV for Se on Ag (2+, spin 1/2), 0.74 eV for Se on Au (+) and 0.12 eV for Au on Se (2−, spin 1/2).", "The remaining notes are on the crystal's structure and ground state.", "The ground state's band edges weren't searched for again with spin–orbit coupling, so its gap with that may be too wide."]}, "run_times": {"this_property": ["Our DFT code, HSE06 single point, 2 runs (24 atoms, 3×3×3 k-mesh): 1.7 min each on 16 vCPUs (AMD EPYC).", "Our DFT code, r²SCAN single point with band energies (24 atoms, 32 k-points, bands at 4 k-points): 22 s on 4 vCPUs (AMD EPYC).", "Our DFT code, r²SCAN DFPT permittivity and Born charges with their ground state (24 atoms, 3×3×3 k-mesh): 12 min on 16 vCPUs (AMD EPYC).", "Our DFT code, r²SCAN DFPT Γ-point phonons with their ground state (24 atoms, 3×3×3 k-mesh): 35 min on 16 vCPUs (AMD EPYC).", "pydefect, finite-size charge corrections, 65 runs: 1 to 5 s each on 4 vCPUs, summing to 2.7 min.", "Its runs, timed or not, include those on the perfect crystal, and any on an element, but not those behind its hull of competing phases."]}}